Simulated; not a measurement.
{"series": "Ions by the loss of Cl from RhFₙCl, in the gas", "what_changes": "the number of F ligands, n", "about": "These values are gathered from the members' own records, and the series may have further members that aren't given here. A pair of members is compared in the methods that have both. The methods disagree on it if two put it in opposite orders, each by more than any stated margin, and it's otherwise too close to tell if one is within that margin. Signs are counted likewise. A percentage is null where the mean size is within the margin. Agreement between methods doesn't show that they're right.", "quantities": [{"quantity": "the threshold at 0 K of dissociative attachment, with the electron on what is lost, in eV", "methods_and_checks": ["A threshold is the least energy that an electron has to bring for the parts at rest, with no barrier or resonance calculated, and a negative one means that the step gives out energy. Single points in PySCF, in a triple-zeta basis with diffuse functions (quadruple zeta for CCSD(T)), on ωB97X-D3(BJ) structures, with a shared spin–orbit shift and, unless the value is vertical, zero-point energy. A member may never have been made. Each ion has the lowest form that any start reached. Other isomers weren't searched for, and may lie lower. Thresholds of attachment aren't checked against measurements."], "members": [{"member": "e⁻ + RhCl → Rh + Cl⁻", "note": "The doublet of Rh lies too close to its quartet to be sure of its spin. One determinant may give only part of the spin–orbit lowering of the free Rh, so thresholds that produce it may be too high.", "ωB97M-V": 0.14, "PBE0-D3(BJ)": -0.01, "r²SCAN-D4": 0.0, "B2GP-PLYP-D3(BJ)": -0.04, "CCSD(T)": -0.06}, {"member": "e⁻ + RhFCl → RhF + Cl⁻", "note": "In r²SCAN-D4, RhF slid away from the electronic state that it started in.", "ωB97M-V": -0.17, "PBE0-D3(BJ)": 0.1, "r²SCAN-D4": 0.19, "B2GP-PLYP-D3(BJ)": -0.04, "CCSD(T)": 0.04}, {"member": "e⁻ + RhF2Cl → RhF2 + Cl⁻", "ωB97M-V": -1.74, "PBE0-D3(BJ)": -1.43, "r²SCAN-D4": -1.01, "B2GP-PLYP-D3(BJ)": -1.53, "CCSD(T)": -1.54}], "agreement": {"margin": 0.05, "all methods": {"on_each_member's_sign": {"agree": 1, "disagree": 2}, "on_each_pair's_order": {"agree": 2, "disagree": 1}}, "PBE0-D3(BJ) against ωB97M-V": {"on_each_member's_sign": {"agree": 1, "disagree": 1, "too_close_to_tell": 1}, "on_each_pair's_order": {"agree": 2, "disagree": 1}, "mean_difference": 0.143, "mean_absolute_difference_as_percent_of_the_mean_size": 35.6, "mean_absolute_difference_in_changes_between_members_as_percent_of_their_mean_size": 24.5}, "r²SCAN-D4 against ωB97M-V": {"on_each_member's_sign": {"agree": 1, "disagree": 1, "too_close_to_tell": 1}, "on_each_pair's_order": {"agree": 2, "disagree": 1}, "mean_difference": 0.317, "mean_absolute_difference_as_percent_of_the_mean_size": 60.0, "mean_absolute_difference_in_changes_between_members_as_percent_of_their_mean_size": 46.3}, "B2GP-PLYP-D3(BJ) against ωB97M-V": {"on_each_member's_sign": {"agree": 1, "disagree": 0, "too_close_to_tell": 2}, "on_each_pair's_order": {"agree": 2, "disagree": 0, "too_close_to_tell": 1}, "mean_difference": 0.0533, "mean_absolute_difference_as_percent_of_the_mean_size": 25.4, "mean_absolute_difference_in_changes_between_members_as_percent_of_their_mean_size": 20.7}, "CCSD(T) against ωB97M-V": {"on_each_member's_sign": {"agree": 1, "disagree": 1, "too_close_to_tell": 1}, "on_each_pair's_order": {"agree": 2, "disagree": 1}, "mean_difference": 0.07, "mean_absolute_difference_as_percent_of_the_mean_size": 29.8, "mean_absolute_difference_in_changes_between_members_as_percent_of_their_mean_size": 21.8}}}, {"quantity": "the threshold at 0 K of dissociative ionisation, in eV", "methods_and_checks": ["A threshold is the least energy that an electron has to bring for the parts at rest, with no barrier or resonance calculated, and a negative one means that the step gives out energy. Single points in PySCF, in a triple-zeta basis with diffuse functions (quadruple zeta for CCSD(T)), on ωB97X-D3(BJ) structures, with a shared spin–orbit shift and, unless the value is vertical, zero-point energy. A member may never have been made. Each ion has the lowest form that any start reached. Other isomers weren't searched for, and may lie lower. The check that follows covers only the members that are marked as within it. On 16 measured thresholds of dissociative ionisation (of halomethanes, three hydrides and three carbonyls), ωB97M-V is off by a mean of 0.25 eV (2.1%), which passes the limit of 3% that was set beforehand, as do its trends."], "members": [{"member": "e⁻ + RhCl → Rh⁺ + Cl + 2 e⁻", "note": "One determinant may give only part of the spin–orbit lowering of the free Rh⁺, so thresholds that produce it may be too high.", "ωB97M-V": 10.84, "PBE0-D3(BJ)": 11.04, "r²SCAN-D4": 11.28, "B2GP-PLYP-D3(BJ)": 10.87, "CCSD(T)": 10.9}, {"member": "e⁻ + RhFCl → RhF⁺ + Cl + 2 e⁻", "ωB97M-V": 12.59, "PBE0-D3(BJ)": 12.68, "r²SCAN-D4": 12.77, "B2GP-PLYP-D3(BJ)": 12.63, "CCSD(T)": 12.68}, {"member": "e⁻ + RhF2Cl → RhF2⁺ + Cl + 2 e⁻", "ωB97M-V": 12.63, "PBE0-D3(BJ)": 12.78, "r²SCAN-D4": 13.06, "B2GP-PLYP-D3(BJ)": 12.74, "CCSD(T)": 12.8}], "agreement": {"margin": 0.05, "all methods": {"on_each_member's_sign": {"agree": 3, "disagree": 0}, "on_each_pair's_order": {"agree": 2, "disagree": 0, "too_close_to_tell": 1}}, "PBE0-D3(BJ) against ωB97M-V": {"on_each_member's_sign": {"agree": 3, "disagree": 0}, "on_each_pair's_order": {"agree": 2, "disagree": 0, "too_close_to_tell": 1}, "mean_difference": 0.147, "mean_absolute_difference_as_percent_of_the_mean_size": 1.2, "mean_absolute_difference_in_changes_between_members_as_percent_of_their_mean_size": 6.1}, "r²SCAN-D4 against ωB97M-V": {"on_each_member's_sign": {"agree": 3, "disagree": 0}, "on_each_pair's_order": {"agree": 2, "disagree": 0, "too_close_to_tell": 1}, "mean_difference": 0.35, "mean_absolute_difference_as_percent_of_the_mean_size": 2.9, "mean_absolute_difference_in_changes_between_members_as_percent_of_their_mean_size": 14.5}, "B2GP-PLYP-D3(BJ) against ωB97M-V": {"on_each_member's_sign": {"agree": 3, "disagree": 0}, "on_each_pair's_order": {"agree": 2, "disagree": 0, "too_close_to_tell": 1}, "mean_difference": 0.06, "mean_absolute_difference_as_percent_of_the_mean_size": 0.5, "mean_absolute_difference_in_changes_between_members_as_percent_of_their_mean_size": 4.5}, "CCSD(T) against ωB97M-V": {"on_each_member's_sign": {"agree": 3, "disagree": 0}, "on_each_pair's_order": {"agree": 2, "disagree": 0, "too_close_to_tell": 1}, "mean_difference": 0.107, "mean_absolute_difference_as_percent_of_the_mean_size": 0.9, "mean_absolute_difference_in_changes_between_members_as_percent_of_their_mean_size": 6.1}}}, {"quantity": "the threshold at 0 K of dissociative attachment, with the electron on what remains, in eV", "methods_and_checks": ["A threshold is the least energy that an electron has to bring for the parts at rest, with no barrier or resonance calculated, and a negative one means that the step gives out energy. Single points in PySCF, in a triple-zeta basis with diffuse functions (quadruple zeta for CCSD(T)), on ωB97X-D3(BJ) structures, with a shared spin–orbit shift and, unless the value is vertical, zero-point energy. A member may never have been made. Each ion has the lowest form that any start reached. Other isomers weren't searched for, and may lie lower. Thresholds of attachment aren't checked against measurements."], "members": [{"member": "e⁻ + RhCl → Rh⁻ + Cl", "note": "ωB97M-V is 0.40 eV from CCSD(T) for this value, so the main value is unsure. One determinant may give only part of the spin–orbit lowering of the free Rh⁻, so thresholds that produce it may be too high.", "ωB97M-V": 2.73, "PBE0-D3(BJ)": 2.6, "r²SCAN-D4": 2.56, "B2GP-PLYP-D3(BJ)": 2.5, "CCSD(T)": 2.33}, {"member": "e⁻ + RhFCl → RhF⁻ + Cl", "note": "The methods disagree on the spin of RhF⁻: the doublet is lower in ωB97M-V, by up to 0.05 eV. The relaxed RhF⁻ is taken as the quartet in every method. In r²SCAN-D4, RhF⁻ slid away from the electronic state that it started in.", "ωB97M-V": 2.34, "PBE0-D3(BJ)": 2.34, "r²SCAN-D4": 2.33, "B2GP-PLYP-D3(BJ)": 2.2, "CCSD(T)": 2.22}, {"member": "e⁻ + RhF2Cl → RhF2⁻ + Cl", "ωB97M-V": -0.66, "PBE0-D3(BJ)": -0.33, "r²SCAN-D4": 0.0, "B2GP-PLYP-D3(BJ)": -0.66, "CCSD(T)": -0.69}], "agreement": {"margin": 0.05, "all methods": {"on_each_member's_sign": {"agree": 2, "disagree": 0, "too_close_to_tell": 1}, "on_each_pair's_order": {"agree": 3, "disagree": 0}}, "PBE0-D3(BJ) against ωB97M-V": {"on_each_member's_sign": {"agree": 3, "disagree": 0}, "on_each_pair's_order": {"agree": 3, "disagree": 0}, "mean_difference": 0.0667, "mean_absolute_difference_as_percent_of_the_mean_size": 8.0, "mean_absolute_difference_in_changes_between_members_as_percent_of_their_mean_size": 13.6}, "r²SCAN-D4 against ωB97M-V": {"on_each_member's_sign": {"agree": 2, "disagree": 0, "too_close_to_tell": 1}, "on_each_pair's_order": {"agree": 3, "disagree": 0}, "mean_difference": 0.16, "mean_absolute_difference_as_percent_of_the_mean_size": 14.7, "mean_absolute_difference_in_changes_between_members_as_percent_of_their_mean_size": 24.5}, "B2GP-PLYP-D3(BJ) against ωB97M-V": {"on_each_member's_sign": {"agree": 3, "disagree": 0}, "on_each_pair's_order": {"agree": 3, "disagree": 0}, "mean_difference": -0.123, "mean_absolute_difference_as_percent_of_the_mean_size": 6.5, "mean_absolute_difference_in_changes_between_members_as_percent_of_their_mean_size": 6.8}, "CCSD(T) against ωB97M-V": {"on_each_member's_sign": {"agree": 3, "disagree": 0}, "on_each_pair's_order": {"agree": 3, "disagree": 0}, "mean_difference": -0.183, "mean_absolute_difference_as_percent_of_the_mean_size": 9.6, "mean_absolute_difference_in_changes_between_members_as_percent_of_their_mean_size": 10.9}}}]}